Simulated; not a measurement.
{"formula": "Ba2Mg4Sn3Bi", "space_group": "P-4m2", "property": "plasma frequency and Fermi velocity", "method": {"name": "r²SCAN", "program": "The DFT code and BoltzTraP2 26.3.1", "known_error": "In our tests on 28 metals, its plasma frequencies missed the measured ones by 13% in the median and were mostly too high, most of all in the magnets Fe and FeSn, at 1.7 and 2.6 times the measured."}, "notes": ["BoltzTraP2 interpolated the bands from 1140 irreducible k-points. The sums over the Fermi surface are at 300 K, without spin–orbit coupling. The plasma frequency is Drude's, unscreened. All electrons are taken to have one mean free path λ, which isn't calculated. Correlations that make electrons heavier are left out."], "structure": {"cell": {"a": 5.005, "c": 11.958}, "sites": [["Ba", "2g", 0, 0.5, 0.25], ["Mg", "1a", 0, 0, 0], ["Mg", "1b", 0.5, 0.5, 0], ["Mg", "2g", 0, 0.5, 0.6331], ["Sn", "1c", 0.5, 0.5, 0.5], ["Sn", "2g", 0, 0.5, 0.8669], ["Bi", "1d", 0, 0, 0.5]], "relaxed_in": "r²SCAN", "starting_structure": "a calculated one from the Alexandria database"}, "values": {"plasma_frequency_eV": 4.08, "rms_fermi_velocity_1e5_m_per_s": 10.5, "resistivity_times_mean_free_path_1e-16_ohm_m2": 36.5, "lowest_plasma_frequency_eV": 0.34, "highest_plasma_frequency_eV": 4.99, "resistivity_times_mean_free_path_along_best_axis_1e-16_ohm_m2": 24.4, "resistivity_times_mean_free_path_along_worst_axis_1e-16_ohm_m2": null}, "ground_state": {"method": "r²SCAN", "program": "dft", "energy_above_hull_meV_per_atom": 48, "magnetic_order": "none"}, "notes_on_the_results": {"notes": ["The plasma frequency is 4.99 eV in the ab plane and 0.34 along c, with a root mean square of 4.08. On their own k-mesh, these sums have 0.17 states per eV and atom at the Fermi level.", "The resistivity times λ is 24.4 × 10⁻¹⁶ Ω m² in the ab plane and 2700 along c, with a harmonic mean of 36.5. A product of over 999 isn't given as a value, since it is only rough, and the k-mesh's noise can make it far too low."]}, "run_times": {"this_property": ["r²SCAN single point with band energies (10 atoms, 144 k-points, bands at 40 k-points): 26 s on 4 vCPUs (AMD EPYC).", "r²SCAN single point with band energies, 8 runs (10 atoms, 144 k-points): from 14 s (bands at 84 k-points) to 69 s (bands at 1,140 k-points) on 16 vCPUs (AMD EPYC), summing to 4.9 min.", "BoltzTraP2, band interpolation and Boltzmann transport, 5 runs (10 atoms, 5 bands): from 7 s (40 irreducible k-points) to 19 s (1,140 irreducible k-points) on 4 vCPUs (AMD EPYC), summing to 53 s.", "Together these used 84 vCPU-minutes."]}}